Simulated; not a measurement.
{"defect": "a dangling bond on O, backed by two Al", "place": "1.3 Å into the amorphous Al₂O₃ from interface 1, monolayer WSe₂ under amorphous Al₂O₃", "stack": "amorphous Al₂O₃ on monolayer WSe₂", "series": ["the dangling bonds of one stack, in a stack of amorphous Al₂O₃ on monolayer WSe₂"], "model": "The clean cell has 220 atoms and is 13.2 × 11.4 Å in the plane. It repeats 6 Å of monolayer WSe₂ and 13 Å of amorphous Al₂O₃, with no vacuum. The periodic stack alternates unstrained monolayer WSe₂ with amorphous Al₂O₃, whose outermost O atoms are 11 Å apart, across van der Waals gaps. The oxide's faces have 2.7 H atoms per nm², in six hydroxyl groups and one water molecule that is bound to Al. The oxide was melted and quenched alone, between flat walls, on the learned potential NEP89, and then annealed on the learned potential PET-MAD, while a restraint kept the film from polarising along the normal. This one was chosen from 8 that r²SCAN+rVV10 relaxed, by their energies, gaps, built-in fields and odd coordinations. r²SCAN+rVV10 aged it by keeping whichever of 126 local disturbances lowered it, and relaxed its atoms and its period. It is one model of many possible local structures.", "method": "Plane-wave PAW DFT in our DFT code, with waves that fade out about a cutoff of 510 eV and end at 561, the one k-point (¼, ¼, ¼) and 0.01 eV of Gaussian smearing. The meta-GGA r²SCAN and the screened hybrid HSE06 each relaxed all the atoms, at a fixed lattice. In this stack r²SCAN has rVV10 and HSE06 has D3(BJ), and the others have no dispersion. In the model that corrects for periodic images, the sheet has its bulk crystal's permittivities over one layer's spacing, and a further 0.6 Å of vacuum, with smoothed edges, parts it from the insulator on each side. That width was fitted to the far atoms' potentials in 58 charged states of such stacks with glasses, and in five with h-BN. The learned potential PET-MAD, which knows no charge, relaxed 10 starts near this site and proposed 4 forms. Rough neutral single points, and then the relaxed states' orbitals, suggested which charges could be stable with the Fermi level between about -1.6 and 3.0 eV on HSE06's scale below. No charge past ±4 was tried, nor past ±2 in a cell that differs from the clean one only by an O atom or an added H. r²SCAN relaxed the likeliest forms, and some that were built by rule, with the charge +3, +2, 0 or −1. For the bare neutral, HSE06 also had three starts with the O pushed 0.45 Å aside. HSE06 relaxed the lowest of them and further starts, with the charge +1, 0 or −1. Each charge's lowest state was then solved again, in every functional, with a free spin and a search for lower electronic states. A charge counts only if it stays at the defect. Its periodic images are removed by this study's own solution of Komsa and Pasquarello's model, with a Gaussian charge and a fitted dipole between layers of calculated permittivity, lined up at the far atoms. As a check, HSE06 relaxed each state again in a cell of twice the area, without that search. A layer's band edges are calculated apart, in the same functional on a k-mesh, and lined up by the potential at its inner atoms. They are the bulk material's, and lack a thin layer's confinement, though a monolayer's are those of the lone sheet. A crystal's have r²SCAN's shift from spin–orbit coupling, which nothing else has, and a glass's lie in the tails of its bands. No energy has vibrations or temperature.", "known_errors": "Against 10 measured levels of dangling bonds at Si and SiC under SiO₂, HSE06 was 0.58 eV off on average (28% of the gap). That failed our check, as it did no better between like cases than predicting no change. On Si its +1/0 levels were on average 0.31 eV too low (28%), and its 0/−1 levels 0.13 eV too high (12%). On SiC those of a C adatom over a second-layer C, which may not be the measured centre, were 2.01 eV too high (62%). Against 46 measured levels of main-group defects in bulk crystals, placed in the middle of such stacks' channels, HSE06 gave a value for 43, and was 0.13 eV off on average (7% of the gap). That missed our marks, but beat predicting no change between like cases. Against 24 measured levels of transition metals placed likewise, HSE06 was 0.18 eV off on average (13% of the gap). That passed our check. Against 9 measured levels in insulators, which are less surely assigned, HSE06 gave a value for 7, and was 0.54 eV off on average (8% of the insulator's calculated gap), mostly too low. That missed our marks, but beat predicting no change between like cases. Against 36 measured valence offsets at insulators, HSE06 was 0.73 eV off on average (36% of their size), mostly too low. That missed our marks, but beat predicting no change between like cases. HSE06's isotropic hyperfine couplings were a median of 22% from 9 measured ones. That missed our marks, but beat predicting no change between like cases. A 4×4 k-mesh moved r²SCAN's formation energies of seven defects by up to 0.03 eV (about 1%) in a stack on Si that is 12 Å wide, and a Si vacancy's by 0.18 eV (about 5%) in one of 11 Å. The search for forms had one round unless the method says two, and it can miss a lower one, above all in a glass. After one round, a harder search put some charge over 0.1 eV lower in r²SCAN in 18 of 70 random defects, by 0.55 eV on average (19% of those formation energies) and up to 1.3. After two, a third round did so in 8 of 50 others, by 0.47 eV on average (23% of those formation energies) and up to 1.0. A state with fewer than two unpaired electrons had our DFT code's light search for lower electronic states, and its standard one lowered none of 180 such states. In 139 defects, VASP's r²SCAN levels on the same structures differed by 0.02 eV on average (0.8% of the first layer's HSE06 gap).", "notes": ["It was made by taking an H atom off, so its formation energy counts from the passivated site.", "The defect may have further levels in its own layer's wider gap, since a charge whose orbital lies in the bands of monolayer WSe₂ can't be kept on it here.", "At a level outside the gap of monolayer WSe₂, one of the two charges would in time give its carrier to those bands. It stays at the defect here, since this thin cell's gap is wider or its own atoms hold it."], "conventions": "Edges, levels and orbitals count from each functional's own valence edge of monolayer WSe₂, where that layer comes nearest to the defect. A formation energy has the Fermi level there, and exchanges atoms with H₂ molecules. Atoms keep their numbers in the clean stack. The near atoms' places count from the defect's centre, with z across the layers. Each is at its periodic image nearest that, so a bond may cross the cell's edge. An IAO charge is an atom's charge in our DFT code's intrinsic atomic orbitals. A distortion leaves out any shift of the whole sheet against the film.", "the_site_in_the_clean_stack_in_HSE06": {"atoms": [{"atom": "H213", "bonds_angstrom": ["O 0.968"], "iao_charge": 0.41}, {"atom": "O115", "bonds_angstrom": ["H 0.968", "Al 1.836", "Al 1.959"], "bond_angles_degrees": [105.4, 115.2, 124.3], "iao_charge": -0.78}]}, "band_edges_eV": {"HSE06": {"monolayer WSe₂": {"valence": 0.0, "conduction": 1.75}, "amorphous Al₂O₃": {"valence": -2.4, "conduction": 3.04}}, "HISS": {"monolayer WSe₂": {"valence": 0.0, "conduction": 1.82}, "amorphous Al₂O₃": {"valence": -2.99, "conduction": 3.52}}, "TASK": {"monolayer WSe₂": {"valence": 0.0, "conduction": 1.49}, "amorphous Al₂O₃": {"valence": -1.88, "conduction": 4.24}}, "r²SCAN": {"monolayer WSe₂": {"valence": 0.0, "conduction": 1.41}, "amorphous Al₂O₃": {"valence": -1.73, "conduction": 2.56}}}, "lowest held charges as the Fermi level rises through the gap of monolayer WSe₂": {"HSE06": ["−1"], "HISS": ["−1"], "TASK": ["−1"], "r²SCAN": ["−1"]}, "charge_transition_levels": [{"charges": "0/−1", "eV": {"HSE06": -0.91, "HISS": -0.96, "TASK": -1.24}, "against monolayer WSe₂": {"under the valence edge": ["HSE06", "HISS", "TASK"]}, "in_HSE06": {"both_charges_can_be_the_lowest": true, "mass_weighted_distortion_angstrom_root_u": 5.9, "note": "The two charges differ in their bonds, so the distortion and any relaxation energy include that rebonding, which may have a barrier.", "note_on_the_distortion": "Its largest move is H214's, about 6 Å from the defect, and may be a rearrangement of the stack's own. The atoms within 5 Å of the defect give 3.8 Å√u.", "from the edges of monolayer WSe₂, eV": {"over_valence": -0.91, "under_conduction": 2.66}, "from the edges of amorphous Al₂O₃, eV": {"over_valence": 1.49, "under_conduction": 3.95}, "at the fixed atoms of charge 0": {"vertical_level_eV": 1.15, "relaxation_energy_eV": 2.06}, "eV in a cell of twice the area": -0.9}}], "charge_states": [{"charge": "0", "formation_energy_eV": {"HSE06": 2.79, "HISS": 2.9}, "in_HSE06": {"net_spin_moment_mu_B": 1, "atoms": [{"atom": "O115", "bonds_angstrom": {"Al85": 1.784, "Al92": 1.831}, "bond_angles_degrees": [134.7], "iao_charge": -0.66, "iao_charge_in_the_clean_stack": -0.78}, {"atom": "O114", "bonds_angstrom": {"Al69": 1.742, "Al92": 1.773}, "bond_angles_degrees": [139.6], "iao_charge": -0.74, "iao_charge_in_the_clean_stack": -0.95}], "largest_move_of_a_host_atom_angstrom": {"within 5 Å": 0.31, "beyond": 0.08}, "hirshfeld_spins": {"O115": 0.54, "O114": 0.4}, "hyperfine_couplings_MHz": [{"atom": "O115", "isotope": "O-17", "isotropic": -51.3, "principal_values": [-238.0, 41.9, 42.3]}, {"atom": "O114", "isotope": "O-17", "isotropic": -52.1, "principal_values": [-195.2, 19.2, 19.9]}, {"atom": "Al92", "isotope": "Al-27", "isotropic": -40.4, "principal_values": [-42.0, -39.8, -39.3]}, {"atom": "Al85", "isotope": "Al-27", "isotropic": -22.7, "principal_values": [-24.5, -22.3, -21.2]}], "localised_orbitals": [{"eV": 0.55, "spin": "down", "filling": 0.0, "share_on_the_near_atoms": 0.95, "largest_shares": {"O115": 0.51, "O114": 0.37}}], "included_correction_for_periodic_images_eV": 0.0, "near_atoms_angstrom": {"O115": [0.0, 0.0, 0.0], "Al85": [-1.5, -0.69, 0.68], "Al92": [1.23, 1.22, 0.58], "O114": [-0.29, 2.12, 0.46], "O137": [-0.87, -1.65, 1.99], "O203": [-2.66, 0.63, 0.83], "O208": [1.56, 0.83, 2.31], "O116": [2.9, 0.65, -0.03], "Al69": [-1.86, 2.17, 1.21], "Se39": [-1.28, -0.24, -2.91], "O136": [-2.61, -2.13, 0.32], "Se46": [2.01, -0.23, -2.87], "O180": [-0.02, -3.64, 0.31], "O147": [2.23, 2.91, 0.45], "Al50": [1.71, -0.69, 3.32], "Al108": [-1.48, -3.34, 1.08], "Se18": [0.38, 2.63, -2.86]}}, "change of HSE06's formation energy in a cell of twice the area, eV": 0.01}, {"charge": "−1", "formation_energy_eV": {"HSE06": 1.88, "HISS": 1.95, "r²SCAN": 1.53}, "in_HSE06": {"net_spin_moment_mu_B": 0, "atoms": [{"atom": "O115", "bonds_angstrom": {"Al85": 1.709, "Al92": 1.747}, "bond_angles_degrees": [131.9], "iao_charge": -0.96, "iao_charge_in_the_clean_stack": -0.78}, {"atom": "Al74", "bonds_angstrom": {"O176": 1.758, "O197": 1.759, "O167": 1.79, "O152": 1.882}, "bond_angles_degrees": [87.9, 89.3, 93.0, 109.3, 121.7, 144.3], "iao_charge": 1.33, "iao_charge_in_the_clean_stack": 1.32}, {"atom": "O200", "bonds_angstrom": {"Al88": 1.697, "Al66": 1.703}, "bond_angles_degrees": [127.0], "iao_charge": -0.92, "iao_charge_in_the_clean_stack": -0.88}], "new_bonds_angstrom": {"Al98–O114": 1.95}, "broken_bonds_angstrom": {"Al74–O200": 2.88}, "largest_move_of_a_host_atom_angstrom": {"within 5 Å": 0.38, "beyond": 0.75}, "localised_orbitals": [{"eV": -1.86, "spin": "both", "filling": 1.0, "share_on_the_near_atoms": 0.43, "largest_shares": {"O115": 0.21, "O180": 0.07, "O114": 0.04, "Se47": 0.03}}], "included_correction_for_periodic_images_eV": 0.11, "near_atoms_angstrom": {"O115": [0.05, 0.04, -0.05], "Al85": [-1.37, -0.61, 0.65], "Al92": [1.19, 1.24, 0.52], "O114": [-0.05, 2.57, 0.73], "O137": [-0.84, -1.61, 2.0], "O203": [-2.54, 0.75, 0.87], "O208": [1.6, 0.89, 2.29], "O116": [2.94, 0.63, -0.04], "Al69": [-1.69, 2.28, 1.22], "Se39": [-1.38, -0.35, -2.85], "O136": [-2.55, -2.04, 0.31], "Se46": [1.91, -0.35, -2.82], "O180": [0.03, -3.59, 0.34], "Al108": [-1.43, -3.26, 1.09], "O147": [2.31, 2.94, 0.28], "Al50": [1.71, -0.64, 3.29], "Se18": [0.28, 2.51, -2.81], "O167": [0.87, -4.69, 2.87], "O176": [2.45, 5.4, 1.48], "Al66": [1.29, -2.84, 5.4], "O152": [3.82, -4.18, 2.77], "Al74": [2.47, -5.44, 3.14], "O200": [1.95, -4.37, 5.76], "O197": [3.54, 5.29, 4.35], "Al88": [1.1, 5.63, 6.09]}}, "change of HSE06's formation energy in a cell of twice the area, eV": 0.02}], "charges_tried_and_not_held": {"HSE06": {"+1": "a hole lay in the stack's own filled states, wholly or in part"}, "r²SCAN": {"+3": "a hole lay in the stack's own filled states, wholly or in part", "+2": "a hole lay in the stack's own filled states, wholly or in part", "0": "a hole lay in the stack's own filled states, wholly or in part"}}, "agreement_of_the_functionals": {"formation_energies_of_one_sign": "2 of 2"}, "run_times": ["r²SCAN relaxation in our DFT code, 10 runs (219 to 220 atoms): 133 to 2,061 s each on 16 vCPUs (AMD EPYC, Intel Xeon).", "search of the defect's forms with the learned potential PET-MAD (219 atoms): 130 s on 16 vCPUs (Intel Xeon).", "r²SCAN single point with a search for lower states in our DFT code, 2 runs (219 to 220 atoms): 331 to 605 s each on 16 vCPUs (AMD EPYC).", "r²SCAN rough single points on the proposed forms in our DFT code (219 atoms): 208 s on 16 vCPUs (AMD EPYC).", "HSE06 relaxation in our DFT code, 2 runs (220 to 440 atoms): 34 to 50 s each on one H200.", "HSE06 single point with a search for lower states in our DFT code (220 atoms): 45 s on one H200.", "HSE06 relaxation in our DFT code, 3 runs (219 atoms): 409 to 4,675 s each on 16 vCPUs (AMD EPYC, AMD EPYC 9755).", "HSE06 single point with a search for lower states in our DFT code (219 atoms): 858 s on 32 vCPUs (AMD EPYC).", "HSE06 relaxation in our DFT code, 6 runs (219 to 439 atoms): 36 to 104 s each on one H100.", "HSE06 single point with a search for lower states in our DFT code, 2 runs (219 atoms): 43 to 60 s each on one H100.", "HISS single point with a search for lower states in our DFT code, 2 runs (219 to 220 atoms): 72 to 80 s each on one H100.", "HISS single point with a search for lower states in our DFT code (219 atoms): 1,512 s on 32 vCPUs (Intel Xeon).", "TASK single point with a search for lower states in our DFT code (219 atoms): 16 s on one H100.", "TASK single point with a search for lower states in our DFT code, 2 runs (219 to 220 atoms): 304 to 542 s each on 16 vCPUs (AMD EPYC, Intel Xeon)."]}